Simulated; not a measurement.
{"formula": "CsMnAs", "space_group": "P4/nmm", "property": "dielectric response", "method": {"name": "r²SCAN+rVV10 finite displacements for the vibrations and the Born charges, by forces and Berry phases, and HSE06 perturbation theory for the electronic permittivity, at 0 K, in its magnetic order", "program": "dft", "known_error": "In our tests of this method on magnetic insulators in which HSE06 gave a value, most of them with a U, the electronic permittivity was typically 5% from the measured one (12 crystals, whose mean errors reached 10%), and the static one typically 7% (15, many measured at room temperature, whose mean errors reached 21%), but no tested crystal was made of layers or chains."}, "notes": ["Perturbation theory here doesn't take r²SCAN with spin, so the electronic permittivity is HSE06's, on the same structure.", "The indices and the reflectance, at normal incidence, hold well below the gap and above the vibrations, and the polarisability is by Clausius and Mossotti's relation. A single permittivity is a mean over directions, and the single index and the reflectance follow from the mean electronic permittivity. The principal indices are listed lowest first, and the birefringence is their spread.", "Tensors have x along a and y in the plane of a and b, and a Born tensor is that of the atom at its site's listed position, with a row for each direction of the field.", "The listed frequencies are harmonic, at Γ and transverse, with each degenerate set given once. Stability away from Γ wasn't calculated.", "The remaining notes are on the crystal's structure and ground state.", "Without a U, the gap in r²SCAN+rVV10 of a compound with moments on an open d shell can be several times too narrow.", "r²SCAN+rVV10 can choose the wrong magnetic order, or give one to a crystal that really has none."], "caution": "Some of these results are doubtful; see the notes after them.", "structure": {"origin_choice": 2, "cell": {"a": 4.389, "c": 8.779}, "sites": [["Cs", "2c", 0.25, 0.25, 0.3537], ["Mn", "2a", 0.75, 0.25, 0], ["As", "2c", 0.25, 0.25, 0.8413]], "relaxed_in": "r²SCAN+rVV10", "starting_structure": "a calculated one from the Materials Project"}, "values": {"static_permittivity": 10.3, "electronic_permittivity": 7.07, "ionic_permittivity": 3.26, "refractive_index": 2.66, "principal_refractive_indices": [2.382, 2.787, 2.787], "birefringence": 0.405, "reflectance_below_the_gap": 0.206, "electronic_polarisability_Å3_per_formula_unit": 13.5, "static_permittivity_tensor": [[11.5, 0, 0], [0, 11.5, 0], [0, 0, 8.01]], "electronic_permittivity_tensor": [[7.77, 0, 0], [0, 7.77, 0], [0, 0, 5.67]], "born_charges_e": [{"site": "Cs", "mean": 1.25, "tensor": [[1.21, 0, 0], [0, 1.21, 0], [0, 0, 1.34]]}, {"site": "Mn", "mean": 1.22, "tensor": [[1.7, 0, 0], [0, 1.7, 0], [0, 0, 0.26]]}, {"site": "As", "mean": -2.47, "tensor": [[-2.9, 0, 0], [0, -2.9, 0], [0, 0, -1.6]]}], "infrared_active_frequencies_cm-1": [80, 92, 199, 224], "permittivity_that_each_adds": [0.91, 0.71, 1.57, 0.07], "other_optical_frequencies_cm-1": [62, 80, 113, 157, 162, 199], "highest_polar_longitudinal_frequency_cm-1": 229}, "ground_state": {"method": "r²SCAN+rVV10", "program": "dft", "energy_above_hull_meV_per_atom": 0, "magnetic_order": "antiferromagnetic"}, "notes_on_the_results": {"notes": ["Of the 3.26 that the ions add to the mean permittivity, 1.57 comes from the vibration at 199 cm⁻¹ (kinetic energy 53% Mn and 47% As), 0.91 from that at 80 cm⁻¹ (49% Cs, 26% Mn and 24% As) and 0.71 from that at 92 cm⁻¹ (49% Cs, 34% As and 17% Mn). The polar vibrations' mean frequency, weighted by what each adds and taken over inverse squares, is 110 cm⁻¹.", "The lowest optical vibration's kinetic energy is 95% Cs, and the highest one's 62% Mn and 37% As.", "Where the gap without exact exchange is narrow or closed, as it is here, HSE06's electronic permittivity can be far off.", "Whether it has a gap depends on its magnetic state, since it is a metal in at least one other that was tried.", "The structure's symmetry forbids piezoelectricity.", "For comparison, the crystal was relaxed again and calculated wholly in PBEsol, with a U of 3.9 eV on Mn, without dispersion forces. Its volume there is 3.3% larger. Its gap on the k-mesh is then 1.16 eV. That gives a mean electronic permittivity of 8.05 and a static one of 12.1, with the lowest vibration at 58 cm⁻¹. That relaxation, and any run in PBEsol with phonons or Berry phases, count in this record's times, but not in its values.", "The remaining notes are on the crystal's structure and ground state.", "The crystal's relaxation moved far from the starting structure."]}, "run_times": {"this_property": ["r²SCAN+rVV10 finite-difference Γ-point phonons with their ground state (12 atoms, 64 k-points, spin-polarised): 63 s on 16 vCPUs (AMD EPYC).", "r²SCAN+rVV10 single point with Berry-phase polarisation, 9 runs (12 atoms, 243 k-points, spin-polarised): 13 to 65 s each on 16 vCPUs (AMD EPYC), summing to 5.2 min.", "HSE06 single point (12 atoms, 32 k-points, spin-polarised): 28 s on 16 vCPUs (AMD EPYC).", "HSE06 DFPT permittivity and Born charges with their ground state (12 atoms, 32 k-points, 576-point k-mesh for the field's response in a reduced basis, 9-point k-mesh for the exact exchange in that response, spin-polarised): 82 min on 32 vCPUs (Intel Xeon).", "PBEsol+U single point, 2 runs (12 atoms, spin-polarised): 10 s (32 k-points) and 23 s (144 k-points) on 4 vCPUs (AMD EPYC).", "PBEsol+U relaxation (12 atoms, 32 k-points, spin-polarised, 5 steps): 20 s on 4 vCPUs (AMD EPYC).", "PBEsol+U single point with band energies (12 atoms, 144 k-points, bands at 64 k-points, spin-polarised): 17 s on 16 vCPUs (AMD EPYC).", "PBEsol+U single point with band energies, 5 runs (12 atoms, 144 k-points, spin-polarised): from 21 s (bands at 6 k-points) to 23 s (bands at 9 k-points) on 4 vCPUs (AMD EPYC), summing to 1.8 min.", "PBEsol+U DFPT Γ-point phonons, permittivity and Born charges with their ground state (12 atoms, 64 k-points, further k-points of its own for the field's response, spin-polarised): 57 s on 16 vCPUs (AMD EPYC).", "Together these used 46 vCPU-hours."]}}